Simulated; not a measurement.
{"formula": "Mo5Si3", "space_group": "I4/mcm", "property": "Raman spectrum", "method": {"name": "harmonic modes at Γ, from force constants by perturbation theory in r²SCAN", "program": "The DFT code, with our own scripts for the modes and their symmetries", "known_error": "In our tests on 8 metals, half of 23 measured Raman lines were met within 2.1%, but three were 13 to 15% off."}, "notes": ["The lines' areas aren't calculated.", "The k-points can move a metal's low modes far: in our tests a denser mesh raised one by half in one metal, and made a large imaginary one real in another."], "caution": "Some of these results are doubtful; see the notes after them.", "structure": {"cell": {"a": 9.64, "c": 4.895}, "sites": [["Mo", "4b", 0, 0.5, 0.25], ["Mo", "16k", 0.0768, 0.2239, 0], ["Si", "4a", 0, 0, 0.25], ["Si", "8h", 0.1672, 0.6672, 0]], "relaxed_in": "r²SCAN", "starting_structure": "a measured one from the Crystallography Open Database"}, "values": {"lines_allowed_by_symmetry": 15, "strongest_line_cm-1": null, "strongest_line_percent_of_area": null, "strongest_line_efficiency_1e-9_per_cm_per_sr": null, "total_efficiency_1e-9_per_cm_per_sr": null, "lines": [{"frequency_cm-1": 141, "symmetry": "Eg", "kinetic_energy_and_motion": "Mo 97%"}, {"frequency_cm-1": 164, "symmetry": "B1g", "kinetic_energy_and_motion": "Mo 83%, Si 17%"}, {"frequency_cm-1": 168, "symmetry": "Eg", "kinetic_energy_and_motion": "Mo 64%, Si 36%"}, {"frequency_cm-1": 172, "symmetry": "B2g", "kinetic_energy_and_motion": "Mo 93%"}, {"frequency_cm-1": 176, "symmetry": "B1g", "kinetic_energy_and_motion": "Mo 99%"}, {"frequency_cm-1": 177, "symmetry": "Eg", "kinetic_energy_and_motion": "Mo 90%"}, {"frequency_cm-1": 179, "symmetry": "A1g", "kinetic_energy_and_motion": "Mo 91%"}, {"frequency_cm-1": 217, "symmetry": "A1g", "kinetic_energy_and_motion": "Mo 99%"}, {"frequency_cm-1": 227, "symmetry": "B2g", "kinetic_energy_and_motion": "Mo 100%"}, {"frequency_cm-1": 282, "symmetry": "Eg", "kinetic_energy_and_motion": "Si 58%, Mo 42%; stretches Mo–Si"}, {"frequency_cm-1": 292, "symmetry": "B2g", "kinetic_energy_and_motion": "Mo 92%"}, {"frequency_cm-1": 365, "symmetry": "Eg", "kinetic_energy_and_motion": "Si 93%; stretches Mo–Si"}, {"frequency_cm-1": 386, "symmetry": "B1g", "kinetic_energy_and_motion": "Si 82%, Mo 18%; stretches Mo–Si"}, {"frequency_cm-1": 419, "symmetry": "A1g", "kinetic_energy_and_motion": "Si 90%; stretches Mo–Si"}, {"frequency_cm-1": 424, "symmetry": "B2g", "kinetic_energy_and_motion": "Si 85%; stretches Mo–Si"}], "optical_modes_by_where_symmetry_allows_them": {"Raman": "3A1g + 3B1g + 4B2g + 5Eg", "infrared": "3A2u + 7Eu", "neither Raman nor infrared": "A1u + 4A2g + 2B1u + B2u"}}, "ground_state": {"method": "r²SCAN", "program": "dft", "energy_above_hull_meV_per_atom": 0, "magnetic_order": "none"}, "notes_on_the_results": {"notes": ["In r²SCAN the crystal has no gap, so any laser would be in resonance.", "A separate calculation of its harmonic spectrum, by frozen waves, found no imaginary mode at its own wavevectors."]}, "run_times": {"this_property": ["r²SCAN DFPT Γ-point phonons with their ground state (16 atoms, 375 k-points): 9.8 min on 16 vCPUs (AMD EPYC)."]}}